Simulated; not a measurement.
{"formula": "La5Ni2Ge", "space_group": "I4/mcm", "property": "plasma frequency and Fermi velocity", "method": {"name": "r²SCAN", "program": "The DFT code and BoltzTraP2 26.3.1", "known_error": "In our tests on 28 metals, its plasma frequencies missed the measured ones by 13% in the median and were mostly too high, most of all in the magnets Fe and FeSn, at 1.7 and 2.6 times the measured."}, "notes": ["BoltzTraP2 interpolated the bands from 330 irreducible k-points. The sums over the Fermi surface are at 300 K, without spin–orbit coupling. The plasma frequency is Drude's, unscreened. All electrons are taken to have one mean free path λ, which isn't calculated. Correlations that make electrons heavier are left out."], "structure": {"cell": {"a": 8.013, "c": 13.272}, "sites": [["La", "4c", 0, 0, 0], ["La", "16l", 0.1615, 0.6615, 0.1408], ["Ni", "8h", 0.3778, 0.8778, 0], ["Ge", "4a", 0, 0, 0.25]], "relaxed_in": "r²SCAN", "starting_structure": "a calculated one from the Alexandria database"}, "values": {"plasma_frequency_eV": 2.37, "rms_fermi_velocity_1e5_m_per_s": 2.98, "resistivity_times_mean_free_path_1e-16_ohm_m2": 27.5, "lowest_plasma_frequency_eV": 1.66, "highest_plasma_frequency_eV": 2.66, "resistivity_times_mean_free_path_along_best_axis_1e-16_ohm_m2": 22.9, "resistivity_times_mean_free_path_along_worst_axis_1e-16_ohm_m2": 46.6}, "ground_state": {"method": "r²SCAN", "program": "dft", "energy_above_hull_meV_per_atom": 34, "magnetic_order": "none"}, "notes_on_the_results": {"notes": ["The plasma frequency is 2.66 eV in the ab plane and 1.66 along c, with a root mean square of 2.37. On their own k-mesh, these sums have 0.65 states per eV and atom at the Fermi level.", "The resistivity times λ is 22.9 × 10⁻¹⁶ Ω m² in the ab plane and 46.6 along c, with a harmonic mean of 27.5."]}, "run_times": {"this_property": ["r²SCAN single point with band energies, 7 runs (16 atoms, 5×5×5 k-mesh): from 12 s (bands at 27 k-points) to 59 s (bands at 320 k-points) on 16 vCPUs (AMD EPYC), summing to 4.3 min.", "BoltzTraP2, band interpolation and Boltzmann transport, 4 runs (16 atoms, 12 bands): from 3 s (27 irreducible k-points) to 5 s (330 irreducible k-points) on 4 vCPUs (AMD EPYC), summing to 14 s.", "Together these used 71 vCPU-minutes."]}}